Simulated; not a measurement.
{"material": "amorphous Si₀.₉P₀.₁O₂.₀₅ on SiGe", "family": "amorphous insulators on silicon, germanium and other cubic channels", "design": {"channel": "SiGe", "host": "Si", "guest": "P", "share": 0.1, "nitrogen": 0}, "what": "one periodic stack of amorphous Si₀.₉P₀.₁O₂.₀₅ and SiGe(001), with two interfaces", "formula": "Ge44O104P4Si83", "method": "A stack is periodic, with two abrupt interfaces on SiGe(001), and has no native oxide, interlayer, hydrogen or fixed charge. The insulator has just enough extra anions to take the electrons of the faces' cut bonds. The channel is an unstrained, ordered cell of eight atoms, and not a random alloy. The insulator was melted and quenched between the faces by the learned potential PET-MAD, with every mass set to 25 u, under restraints that keep the channel whole, its back bonds free of anions, the anions apart and the film unpolarised. Then r²SCAN relaxed it for up to about eight steps at one k-point, with the channel's inner planes held, and lined up the two sides by the potentials at their atoms. The insulator's edges are medians over 6 cells of the glass alone, which PET-MAD quenched and r²SCAN relaxed. They are from PBE0 with 1/ε∞ of exact exchange, in one snapshot of PET-MAD's zero-point and 300 K vibrations. The channel's edges are HSE06's at r²SCAN's lattice, with the valence edge raised as spin–orbit coupling raises r²SCAN's. The code is our DFT code, but for the channel's lattice and spin–orbit shift and the glass's ε∞, which are VASP's.", "check_against_measurements": {"summary": "This method failed its check, against internal photoemission from one group on 12 channels and photoemission from seven groups on silicon. Between channels, a change in the insulator's conduction edge over the channel's valence edge was 0.68 eV off (root mean square), where 0.5 was allowed and predicting no change gives 0.70. A change of insulator was 0.69 eV off for electrons, against 0.64, and 0.87 for holes, against 0.92. Without silica, both were about twice as far off as predicting no change. Against internal photoemission, the conduction edges of insulators other than silica lay 0.5 eV too low on silicon, on average, and 0.5 eV too high on germanium. Barriers for holes were 0.7 eV too high on average, and Al₂O₃'s and HfO₂'s on silicon 0.9 to 2.3 eV too high. Nine of the alloy channels weren't compared, SiGe among them. The channel's gap, which the barrier for electrons subtracts, is unchecked, as are the density, the permittivity and the bonds.", "properties": {}}, "caveats": ["The potential feels no long-range field, and it sets where the ions near the interface end up, and so the interface's dipole. Melting eight pairs again in r²SCAN moved their mean barriers by up to 0.7 eV, and the standard errors leave that out.", "A stack has a gap if r²SCAN gives it over 0.3 eV at its one k-point. The others are averaged in, and the mean is unsound if they are the majority.", "By our own rule, a cell is partly crystallised if its cations' strongest Bragg peak is over half a perfect crystal's. Glassy ones have 0.15 to 0.4 of it, and some lie between.", "The hybrid's gaps of these glasses can miss those of real films by about 2 eV either way. Silica's is 9.9 eV against a measured 8.9 (Afanas'ev and Stesmans, 2000)."], "this_stack": {"electron_barrier_ev": 3.343, "hole_barrier_ev": 5.493, "r2scan_gap_at_one_k_point_ev": 0.523}, "mean_of_all_stacks": {"electron_barrier_ev": 3.314, "hole_barrier_ev": 5.525, "percent_with_a_gap": 70.0}, "partly_crystallised": false, "strongest_bragg_peak_of_the_cations": 0.191, "mean_atom_of_the_channel_faces": {"bonds_to_insulator_anions": 2.125, "bonds_to_insulator_cations": 0.0, "bonds_along_the_face": 0.0, "share_with_under_four_bonds": 0.062}, "largest_force_left_ev_angstrom": 0.193, "quench_ps": 13.8, "structure_from_learned_potential": {"lattice_angstrom": [[11.106, 0.0, 0.0], [0.0, 11.106, 0.0], [0.0, 0.0, 33.602]], "sites_fractional": [["Si", 0.0324, 0.0134, 0.4157], ["Ge", 0.2252, 0.2259, 0.4035], ["Si", 0.9844, 0.4725, 0.4119], ["Ge", 0.287, 0.7392, 0.4086], ["Si", 0.4685, 0.9754, 0.4188], ["Ge", 0.7481, 0.2989, 0.4125], ["Si", 0.5643, 0.5669, 0.4654], ["Ge", 0.7514, 0.739, 0.4155], ["Si", 0.11, 0.3691, 0.3672], ["Ge", 0.3839, 0.116, 0.3712], ["Si", 0.1285, 0.8692, 0.3727], ["Ge", 0.4197, 0.5834, 0.3697], ["Si", 0.599, 0.4054, 0.3684], ["Ge", 0.8738, 0.1279, 0.378], ["Si", 0.6227, 0.8793, 0.3777], ["Ge", 0.8852, 0.6226, 0.3724], ["Si", 0.9926, 0.2412, 0.3296], ["Ge", 0.2486, 0.9973, 0.3302], ["Si", 0.0047, 0.7498, 0.3312], ["Ge", 0.2478, 0.4983, 0.331], ["Si", 0.5041, 0.2509, 0.331], ["Ge", 0.7459, 0.0029, 0.3343], ["Si", 0.5083, 0.7518, 0.3321], ["Ge", 0.7486, 0.5055, 0.3299], ["Si", 0.1223, 0.125, 0.2892], ["Ge", 0.3778, 0.375, 0.2892], ["Si", 0.1223, 0.625, 0.2892], ["Ge", 0.3778, 0.875, 0.2892], ["Si", 0.6223, 0.125, 0.2892], ["Ge", 0.8778, 0.375, 0.2892], ["Si", 0.6223, 0.625, 0.2892], ["Ge", 0.8778, 0.875, 0.2892], ["Si", 0.0027, 0.0, 0.2479], ["Ge", 0.2472, 0.25, 0.2479], ["Si", 0.0027, 0.5, 0.2479], ["Ge", 0.2472, 0.75, 0.2479], ["Si", 0.5027, 0.0, 0.2479], ["Ge", 0.7472, 0.25, 0.2479], ["Si", 0.5027, 0.5, 0.2479], ["Ge", 0.7472, 0.75, 0.2479], ["Si", 0.1223, 0.375, 0.2066], ["Ge", 0.3778, 0.125, 0.2066], ["Si", 0.1223, 0.875, 0.2066], ["Ge", 0.3778, 0.625, 0.2066], ["Si", 0.6223, 0.375, 0.2066], ["Ge", 0.8778, 0.125, 0.2066], ["Si", 0.6223, 0.875, 0.2066], ["Ge", 0.8778, 0.625, 0.2066], ["Si", 0.0027, 0.25, 0.1653], ["Ge", 0.2472, 0.0, 0.1653], ["Si", 0.0027, 0.75, 0.1653], ["Ge", 0.2472, 0.5, 0.1653], ["Si", 0.5027, 0.25, 0.1653], ["Ge", 0.7472, 0.0, 0.1653], ["Si", 0.5027, 0.75, 0.1653], ["Ge", 0.7472, 0.5, 0.1653], ["Si", 0.1223, 0.125, 0.1239], ["Ge", 0.3778, 0.375, 0.1239], ["Si", 0.1223, 0.625, 0.1239], ["Ge", 0.3778, 0.875, 0.1239], ["Si", 0.6223, 0.125, 0.1239], ["Ge", 0.8778, 0.375, 0.1239], ["Si", 0.6223, 0.625, 0.1239], ["Ge", 0.8778, 0.875, 0.1239], ["Si", 0.0044, 0.9965, 0.0854], ["Ge", 0.2491, 0.2501, 0.0819], ["Si", 0.0017, 0.505, 0.082], ["Ge", 0.2539, 0.742, 0.0818], ["Si", 0.5, 0.0058, 0.085], ["Ge", 0.747, 0.2497, 0.0804], ["Si", 0.5072, 0.4982, 0.0816], ["Ge", 0.7462, 0.7529, 0.0821], ["Si", 0.1209, 0.3778, 0.0421], ["Ge", 0.3892, 0.1301, 0.0417], ["Si", 0.1291, 0.8791, 0.0459], ["Ge", 0.3933, 0.6264, 0.0385], ["Si", 0.624, 0.3779, 0.0374], ["Ge", 0.8833, 0.1155, 0.0444], ["Si", 0.6149, 0.8837, 0.045], ["Ge", 0.8871, 0.6404, 0.0407], ["Si", 0.0259, 0.2203, 0.0067], ["Ge", 0.2523, 0.0047, 0.0049], ["Si", 0.0271, 0.759, 0.0005], ["Ge", 0.2766, 0.4754, 0.0024], ["Si", 0.4852, 0.265, 0.9956], ["Ge", 0.7464, 0.9988, 0.0019], ["Si", 0.4752, 0.796, 0.0006], ["Ge", 0.7414, 0.533, 0.0006], ["O", 0.7464, 0.0384, 0.6552], ["O", 0.6085, 0.3068, 0.7943], ["O", 0.7638, 0.8842, 0.9649], ["O", 0.5314, 0.8162, 0.9557], ["O", 0.5792, 0.5955, 0.8281], ["Si", 0.977, 0.4567, 0.8863], ["O", 0.9915, 0.6676, 0.6503], ["O", 0.1978, 0.9224, 0.6642], ["O", 0.7696, 0.907, 0.7452], ["O", 0.6682, 0.2575, 0.4575], ["O", 0.2967, 0.0575, 0.5225], ["Si", 0.1464, 0.5964, 0.4805], ["O", 0.7142, 0.2984, 0.9135], ["Si", 0.1156, 0.3779, 0.8214], ["O", 0.2089, 0.0605, 0.8105], ["O", 0.4333, 0.538, 0.6028], ["Si", 0.7317, 0.4424, 0.9102], ["O", 0.4067, 0.8593, 0.515], ["O", 0.4567, 0.3292, 0.4963], ["Si", 0.1395, 0.5938, 0.9424], ["O", 0.8172, 0.1495, 0.8345], ["O", 0.4341, 0.9058, 0.6578], ["O", 0.6329, 0.1548, 0.6025], ["Si", 0.7152, 0.3694, 0.7688], ["Si", 0.7044, 0.6213, 0.8039], ["O", 0.9737, 0.3135, 0.8922], ["O", 0.3197, 0.6632, 0.5466], ["O", 0.9072, 0.9297, 0.6023], ["O", 0.108, 0.6414, 0.988], ["O", 0.9543, 0.2505, 0.9656], ["O", 0.6661, 0.3983, 0.7239], ["O", 0.6674, 0.6658, 0.9827], ["O", 0.0514, 0.7547, 0.5804], ["Si", 0.2544, 0.342, 0.7536], ["O", 0.1424, 0.9944, 0.7355], ["P", 0.7339, 0.1631, 0.6333], ["O", 0.1747, 0.4318, 0.7809], ["Si", 0.5152, 0.5919, 0.639], ["O", 0.9905, 0.9413, 0.4551], ["O", 0.6074, 0.8144, 0.7003], ["O", 0.2113, 0.2829, 0.8415], ["Si", 0.0689, 0.6476, 0.6123], ["Si", 0.3179, 0.9905, 0.6494], ["O", 0.2965, 0.2995, 0.4431], ["O", 0.9283, 0.8668, 0.5256], ["O", 0.1356, 0.1304, 0.0018], ["O", 0.7144, 0.7445, 0.9058], ["O", 0.6437, 0.4718, 0.4911], ["Si", 0.3591, 0.4025, 0.4681], ["P", 0.6863, 0.0203, 0.7569], ["O", 0.1854, 0.2145, 0.7562], ["O", 0.0733, 0.4852, 0.8513], ["O", 0.3046, 0.3298, 0.6337], ["O", 0.3281, 0.1229, 0.671], ["Si", 0.613, 0.3648, 0.6816], ["Si", 0.6485, 0.1809, 0.9324], ["O", 0.6045, 0.5003, 0.8959], ["O", 0.6404, 0.6317, 0.4316], ["O", 0.3526, 0.8658, 0.0065], ["Si", 0.2031, 0.0411, 0.9132], ["O", 0.2662, 0.7001, 0.472], ["O", 0.8206, 0.2708, 0.766], ["O", 0.4753, 0.0305, 0.4645], ["O", 0.1591, 0.711, 0.915], ["O", 0.9991, 0.5586, 0.7228], ["Si", 0.3482, 0.268, 0.6748], ["O", 0.4103, 0.6075, 0.879], ["O", 0.6598, 0.0875, 0.8953], ["Si", 0.4259, 0.002, 0.5091], ["O", 0.2699, 0.9988, 0.9526], ["Si", 0.9824, 0.2009, 0.921], ["Si", 0.9492, 0.8206, 0.4797], ["Si", 0.0563, 0.8147, 0.9131], ["Si", 0.7898, 0.0653, 0.8731], ["P", 0.0814, 0.4542, 0.5546], ["O", 0.0363, 0.3381, 0.5425], ["O", 0.9832, 0.0097, 0.6741], ["O", 0.8191, 0.78, 0.462], ["P", 0.5075, 0.535, 0.8631], ["O", 0.2513, 0.5075, 0.9511], ["O", 0.8922, 0.0948, 0.9066], ["O", 0.5616, 0.9839, 0.7655], ["O", 0.8734, 0.3931, 0.4301], ["O", 0.0403, 0.8003, 0.7098], ["O", 0.7143, 0.2718, 0.6601], ["Si", 0.7214, 0.7768, 0.7276], ["O", 0.1164, 0.9348, 0.8961], ["O", 0.4362, 0.2621, 0.575], ["O", 0.466, 0.4098, 0.8458], ["O", 0.8349, 0.4873, 0.8791], ["O", 0.2754, 0.3499, 0.706], ["O", 0.6001, 0.4818, 0.6534], ["O", 0.6738, 0.695, 0.764], ["Si", 0.5541, 0.1868, 0.5614], ["Si", 0.3069, 0.5758, 0.5839], ["Si", 0.3014, 0.3009, 0.5875], ["O", 0.0232, 0.5224, 0.9262], ["O", 0.215, 0.6296, 0.616], ["O", 0.5005, 0.66, 0.4956], ["Si", 0.9671, 0.673, 0.6995], ["O", 0.9459, 0.7694, 0.8859], ["O", 0.4538, 0.4918, 0.4443], ["Si", 0.2834, 0.154, 0.839], ["O", 0.9859, 0.097, 0.7808], ["O", 0.758, 0.4916, 0.7906], ["O", 0.0311, 0.5117, 0.5931], ["O", 0.5178, 0.2222, 0.9501], ["O", 0.4194, 0.187, 0.8248], ["Si", 0.0897, 0.9276, 0.697], ["O", 0.2431, 0.4372, 0.5693], ["O", 0.3806, 0.86, 0.425], ["O", 0.7891, 0.702, 0.8322], ["O", 0.3767, 0.3573, 0.9909], ["O", 0.5229, 0.0605, 0.5404], ["O", 0.8665, 0.1616, 0.6176], ["O", 0.3109, 0.007, 0.6011], ["O", 0.2593, 0.4869, 0.4885], ["O", 0.0052, 0.8319, 0.959], ["O", 0.4918, 0.2864, 0.6817], ["Si", 0.3744, 0.7216, 0.5061], ["O", 0.4376, 0.6584, 0.6747], ["Si", 0.8089, 0.7857, 0.8709], ["O", 0.3901, 0.3519, 0.7712], ["Si", 0.6728, 0.7769, 0.9506], ["O", 0.1305, 0.1155, 0.4277], ["Si", 0.605, 0.3307, 0.4932], ["O", 0.0816, 0.5238, 0.4439], ["O", 0.7906, 0.9262, 0.8596], ["O", 0.1031, 0.9845, 0.5632], ["O", 0.0507, 0.718, 0.4782], ["O", 0.1182, 0.1562, 0.9201], ["Si", 0.8914, 0.0212, 0.6383], ["Si", 0.5126, 0.7867, 0.6663], ["O", 0.2997, 0.0842, 0.8805], ["Si", 0.4712, 0.3135, 0.8089], ["O", 0.2061, 0.2, 0.5754], ["Si", 0.9025, 0.2032, 0.7992], ["O", 0.0907, 0.5612, 0.5263], ["O", 0.6434, 0.2688, 0.5355], ["O", 0.5796, 0.7206, 0.627], ["O", 0.9929, 0.3056, 0.8137], ["Si", 0.9983, 0.8831, 0.5669], ["O", 0.7073, 0.1272, 0.9729], ["O", 0.7802, 0.4803, 0.9534], ["Si", 0.1294, 0.0891, 0.7712], ["Si", 0.2274, 0.0579, 0.565], ["O", 0.8234, 0.7165, 0.7011]]}, "structure_after_r2scan": {"lattice_angstrom": [[11.106, 0.0, 0.0], [0.0, 11.106, 0.0], [0.0, 0.0, 33.602]], "sites_fractional": [["Si", 0.0332, 0.0171, 0.4147], ["Ge", 0.2247, 0.2305, 0.4034], ["Si", 0.987, 0.4763, 0.4122], ["Ge", 0.2887, 0.7458, 0.4015], ["Si", 0.4652, 0.9771, 0.4177], ["Ge", 0.7528, 0.3013, 0.4136], ["Si", 0.5588, 0.573, 0.4646], ["Ge", 0.7469, 0.7446, 0.4144], ["Si", 0.1094, 0.3707, 0.3674], ["Ge", 0.3831, 0.1214, 0.3718], ["Si", 0.1271, 0.8725, 0.3702], ["Ge", 0.416, 0.5833, 0.3689], ["Si", 0.6049, 0.4023, 0.3685], ["Ge", 0.8734, 0.1296, 0.3772], ["Si", 0.6222, 0.8836, 0.3777], ["Ge", 0.8842, 0.6262, 0.3737], ["Si", 0.993, 0.2429, 0.3294], ["Ge", 0.251, 0.0004, 0.3296], ["Si", 0.0029, 0.7497, 0.3305], ["Ge", 0.2461, 0.4977, 0.3307], ["Si", 0.5052, 0.2517, 0.3309], ["Ge", 0.7463, 0.0034, 0.3334], ["Si", 0.5071, 0.7539, 0.3327], ["Ge", 0.7508, 0.5063, 0.3302], ["Si", 0.1223, 0.125, 0.2892], ["Ge", 0.3778, 0.375, 0.2892], ["Si", 0.1223, 0.625, 0.2892], ["Ge", 0.3778, 0.875, 0.2892], ["Si", 0.6223, 0.125, 0.2892], ["Ge", 0.8778, 0.375, 0.2892], ["Si", 0.6223, 0.625, 0.2892], ["Ge", 0.8778, 0.875, 0.2892], ["Si", 0.0027, 0.0, 0.2479], ["Ge", 0.2472, 0.25, 0.2479], ["Si", 0.0027, 0.5, 0.2479], ["Ge", 0.2472, 0.75, 0.2479], ["Si", 0.5027, 0.0, 0.2479], ["Ge", 0.7472, 0.25, 0.2479], ["Si", 0.5027, 0.5, 0.2479], ["Ge", 0.7472, 0.75, 0.2479], ["Si", 0.1223, 0.375, 0.2066], ["Ge", 0.3778, 0.125, 0.2066], ["Si", 0.1223, 0.875, 0.2066], ["Ge", 0.3778, 0.625, 0.2066], ["Si", 0.6223, 0.375, 0.2066], ["Ge", 0.8778, 0.125, 0.2066], ["Si", 0.6223, 0.875, 0.2066], ["Ge", 0.8778, 0.625, 0.2066], ["Si", 0.0027, 0.25, 0.1653], ["Ge", 0.2472, 0.0, 0.1653], ["Si", 0.0027, 0.75, 0.1653], ["Ge", 0.2472, 0.5, 0.1653], ["Si", 0.5027, 0.25, 0.1653], ["Ge", 0.7472, 0.0, 0.1653], ["Si", 0.5027, 0.75, 0.1653], ["Ge", 0.7472, 0.5, 0.1653], ["Si", 0.1223, 0.125, 0.1239], ["Ge", 0.3778, 0.375, 0.1239], ["Si", 0.1223, 0.625, 0.1239], ["Ge", 0.3778, 0.875, 0.1239], ["Si", 0.6223, 0.125, 0.1239], ["Ge", 0.8778, 0.375, 0.1239], ["Si", 0.6223, 0.625, 0.1239], ["Ge", 0.8778, 0.875, 0.1239], ["Si", 0.0037, 0.9959, 0.0852], ["Ge", 0.2478, 0.2501, 0.082], ["Si", 0.002, 0.5042, 0.082], ["Ge", 0.2525, 0.7427, 0.0817], ["Si", 0.499, 0.0058, 0.0848], ["Ge", 0.7471, 0.2475, 0.0807], ["Si", 0.5058, 0.4975, 0.0816], ["Ge", 0.7455, 0.7515, 0.0824], ["Si", 0.1179, 0.3751, 0.0413], ["Ge", 0.3828, 0.1256, 0.041], ["Si", 0.1248, 0.8761, 0.0449], ["Ge", 0.3889, 0.6236, 0.0382], ["Si", 0.6214, 0.3726, 0.0377], ["Ge", 0.881, 0.1124, 0.0436], ["Si", 0.6117, 0.8796, 0.0453], ["Ge", 0.8828, 0.6355, 0.0401], ["Si", 0.0245, 0.2169, 0.006], ["Ge", 0.247, 0.9996, 0.0038], ["Si", 0.0221, 0.7519, 0.0007], ["Ge", 0.274, 0.4712, 0.0023], ["Si", 0.4809, 0.262, 0.997], ["Ge", 0.7429, 0.9914, 0.0022], ["Si", 0.4712, 0.7928, 0.0017], ["Ge", 0.7361, 0.5259, 0.0011], ["O", 0.7269, 0.0376, 0.6523], ["O", 0.5913, 0.3031, 0.7987], ["O", 0.758, 0.8779, 0.9642], ["O", 0.5253, 0.8088, 0.9563], ["O", 0.5663, 0.5794, 0.8238], ["Si", 0.9685, 0.4451, 0.8869], ["O", 0.9604, 0.6586, 0.649], ["O", 0.1768, 0.9265, 0.6586], ["O", 0.7196, 0.9149, 0.7554], ["O", 0.6736, 0.259, 0.4586], ["O", 0.2877, 0.0507, 0.5201], ["Si", 0.1484, 0.6064, 0.4797], ["O", 0.7078, 0.2902, 0.914], ["Si", 0.0977, 0.3675, 0.8201], ["O", 0.1983, 0.0482, 0.8066], ["O", 0.4142, 0.5334, 0.609], ["Si", 0.722, 0.4341, 0.9095], ["O", 0.4163, 0.8611, 0.5175], ["O", 0.4574, 0.3345, 0.4942], ["Si", 0.1325, 0.5839, 0.9425], ["O", 0.8106, 0.1336, 0.8353], ["O", 0.4122, 0.9037, 0.6572], ["O", 0.6174, 0.1657, 0.6021], ["Si", 0.6973, 0.3551, 0.7709], ["Si", 0.6958, 0.6089, 0.8025], ["O", 0.9639, 0.3011, 0.8906], ["O", 0.3243, 0.6709, 0.5528], ["O", 0.8908, 0.9383, 0.5987], ["O", 0.102, 0.6343, 0.9876], ["O", 0.9507, 0.2451, 0.965], ["O", 0.6408, 0.3823, 0.727], ["O", 0.6629, 0.6616, 0.9851], ["O", 0.0376, 0.7611, 0.5829], ["Si", 0.2397, 0.3352, 0.7527], ["O", 0.1278, 0.9898, 0.7317], ["P", 0.7167, 0.1666, 0.6333], ["O", 0.1581, 0.4234, 0.7798], ["Si", 0.4972, 0.5909, 0.6441], ["O", 0.9881, 0.9478, 0.4542], ["O", 0.576, 0.8172, 0.7055], ["O", 0.1902, 0.2669, 0.8387], ["Si", 0.0481, 0.6483, 0.6128], ["Si", 0.3011, 0.9932, 0.6475], ["O", 0.2908, 0.3052, 0.4438], ["O", 0.9262, 0.8653, 0.5238], ["O", 0.1354, 0.1296, 0.9993], ["O", 0.7044, 0.7306, 0.9071], ["O", 0.6445, 0.4772, 0.4878], ["Si", 0.3567, 0.4088, 0.4676], ["P", 0.6288, 0.0171, 0.7715], ["O", 0.1712, 0.2073, 0.7535], ["O", 0.0617, 0.4736, 0.8508], ["O", 0.2779, 0.3218, 0.632], ["O", 0.3089, 0.1212, 0.6711], ["Si", 0.5939, 0.3605, 0.6833], ["Si", 0.6433, 0.1732, 0.9336], ["O", 0.5957, 0.484, 0.8913], ["O", 0.6299, 0.645, 0.4312], ["O", 0.3482, 0.8622, 0.0059], ["Si", 0.1907, 0.0276, 0.912], ["O", 0.262, 0.7104, 0.4789], ["O", 0.794, 0.247, 0.7668], ["O", 0.4701, 0.0303, 0.4638], ["O", 0.1472, 0.6988, 0.9137], ["O", 0.9371, 0.5711, 0.7244], ["Si", 0.3279, 0.2663, 0.6734], ["O", 0.4111, 0.6122, 0.8785], ["O", 0.6503, 0.0801, 0.896], ["Si", 0.422, 0.0033, 0.5087], ["O", 0.2592, 0.9864, 0.9511], ["Si", 0.9739, 0.1913, 0.9208], ["Si", 0.9464, 0.825, 0.4774], ["Si", 0.0445, 0.8023, 0.9126], ["Si", 0.7799, 0.0529, 0.8746], ["P", 0.073, 0.4665, 0.5515], ["O", 0.03, 0.3537, 0.5358], ["O", 0.963, 0.0065, 0.6723], ["O", 0.8145, 0.7886, 0.4603], ["P", 0.4966, 0.5288, 0.8612], ["O", 0.2476, 0.5023, 0.9506], ["O", 0.8829, 0.0843, 0.9075], ["O", 0.5542, 0.0671, 0.7394], ["O", 0.8762, 0.3963, 0.4307], ["O", 0.0327, 0.7943, 0.7043], ["O", 0.6976, 0.2714, 0.6615], ["Si", 0.6983, 0.7888, 0.7302], ["O", 0.1021, 0.9227, 0.8948], ["O", 0.4237, 0.2754, 0.5736], ["O", 0.437, 0.4089, 0.845], ["O", 0.8275, 0.4782, 0.8791], ["O", 0.2587, 0.3498, 0.705], ["O", 0.5863, 0.485, 0.6587], ["O", 0.6707, 0.6836, 0.7619], ["Si", 0.5425, 0.2, 0.5604], ["Si", 0.2937, 0.5796, 0.5877], ["Si", 0.2859, 0.3048, 0.5854], ["O", 0.0177, 0.5072, 0.927], ["O", 0.1941, 0.6295, 0.618], ["O", 0.495, 0.6561, 0.4977], ["Si", 0.9339, 0.6832, 0.6981], ["O", 0.934, 0.7545, 0.8858], ["O", 0.4498, 0.4974, 0.4426], ["Si", 0.267, 0.1406, 0.8372], ["O", 0.9734, 0.0888, 0.7788], ["O", 0.7492, 0.4778, 0.7901], ["O", 0.0143, 0.5176, 0.5896], ["O", 0.5136, 0.2132, 0.952], ["O", 0.4023, 0.1794, 0.8238], ["Si", 0.0738, 0.9255, 0.6931], ["O", 0.2305, 0.4445, 0.5697], ["O", 0.376, 0.8623, 0.4231], ["O", 0.7736, 0.6911, 0.8324], ["O", 0.3755, 0.3559, 0.9895], ["O", 0.5126, 0.0743, 0.5391], ["O", 0.8501, 0.1668, 0.6183], ["O", 0.3021, 0.0178, 0.5995], ["O", 0.2605, 0.4937, 0.4892], ["O", 0.997, 0.8222, 0.9587], ["O", 0.4716, 0.2871, 0.6776], ["Si", 0.3734, 0.7241, 0.5104], ["O", 0.4148, 0.6587, 0.6782], ["Si", 0.7963, 0.7724, 0.8718], ["O", 0.3754, 0.3435, 0.7701], ["Si", 0.6664, 0.7691, 0.952], ["O", 0.1315, 0.1178, 0.4271], ["Si", 0.6056, 0.337, 0.4924], ["O", 0.0864, 0.5242, 0.4441], ["O", 0.7785, 0.9135, 0.8612], ["O", 0.0941, 0.987, 0.5625], ["O", 0.0452, 0.7216, 0.4728], ["O", 0.1088, 0.1448, 0.9183], ["Si", 0.8728, 0.0229, 0.6364], ["Si", 0.4893, 0.7869, 0.6695], ["O", 0.2845, 0.0682, 0.8778], ["Si", 0.4513, 0.3088, 0.8097], ["O", 0.1953, 0.205, 0.569], ["Si", 0.8878, 0.1901, 0.7991], ["O", 0.092, 0.5784, 0.526], ["O", 0.6371, 0.2807, 0.5362], ["O", 0.5619, 0.7192, 0.6318], ["O", 0.9728, 0.3008, 0.8102], ["Si", 0.9882, 0.887, 0.5661], ["O", 0.7083, 0.1202, 0.9728], ["O", 0.7658, 0.4792, 0.9521], ["Si", 0.1163, 0.0815, 0.7685], ["Si", 0.2181, 0.061, 0.5623], ["O", 0.8048, 0.7626, 0.6993]]}, "definitions": "The barrier for holes is the channel's valence edge less the insulator's, and that for electrons is the insulator's conduction edge less the channel's. By our own rule, the glass's valence edge passes over one filled level for every 20 anions, which in oxides usually puts it 0.2 to 0.7 eV under the highest, and with nitrogen can put it further. Its conduction edge passes over up to as many empty levels that are spread over fewer than ten atoms.", "run_times": ["r²SCAN and HSE06 on the channel's crystal in our DFT code (8 atoms): 40 s on 16 vCPUs (AMD EPYC).", "melt, quench and vibrations of the glass with PET-MAD, 6 runs (116 atoms): 1,612 to 3,331 s each on 4 vCPUs (AMD EPYC, Intel Xeon).", "r²SCAN relaxation of the glass in our DFT code, 6 runs (116 atoms): 200 to 483 s each on 16 vCPUs (AMD EPYC).", "levels of the glass in our DFT code, once with HSE06 and twice with dielectric-dependent PBE0, 6 runs (116 atoms): 255 to 432 s each on 16 vCPUs (AMD EPYC, Intel Xeon).", "melt and quench of the insulator on the channel with PET-MAD, 10 runs (235 atoms): 548 to 1,194 s each on 16 vCPUs (AMD EPYC, Intel Xeon).", "r²SCAN relaxation of the stack in our DFT code, 10 runs (235 atoms): 159 to 817 s each on 16 vCPUs (AMD EPYC, Intel Xeon)."]}